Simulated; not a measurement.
{"property": "binding energies and charge levels of a defect pair", "host": "Hf₀.₅Zr₀.₅O₂ in hafnia's polar orthorhombic form, with Hf and Zr in alternate (001) planes", "formula": "HfZrO4", "space_group": "Pc", "defect": "Sc on a site of Hf next to Sc on a site of Hf", "symbol": "Sc_Hf–Sc_Hf", "method": "The defects' values and the gaps are calculated by DFT, and not measured. The main ones are the hybrid HSE06's, with PBE0's and r²SCAN's beside them where those were obtained. The program is the DFT code, a plane-wave PAW code, at 420 eV, with one mean-value k-point in each supercell. In every functional the cell is held at r²SCAN's lattice, and the host's sites and the distances between them are r²SCAN's. At each charge r²SCAN relaxed many starts in the small cell (sites, bonds made or broken, spins and random moves), and the best of those in the main cell. HSE06 then relaxed the best few at the charges that might be stable, with further starts where a carrier might settle on one atom. PBE0, whose gap is wider, relaxed HSE06's lowest states again. Charged cells have Kumagai and Oba's correction (Phys. Rev. B 89, 195205), by our own code, with the static permittivity. Band edges are the perfect crystal's in the same functional, a hybrid's from a coarse mesh plus r²SCAN's change to a fine one, and they aren't shifted to the measured gap. As a check of the size, r²SCAN's lowest structures were relaxed again in the large cell. There is no spin–orbit coupling, dispersion term or vibrational energy. Each run's spin is collinear and fixed. Open shells with no net spin were tried only on dangling bonds in a covalent crystal, or where some moments had turned over by themselves. Holes on separate anions were mostly tried only with parallel spins, so their net spin is undecided.", "known_error": "Against 60 measured levels of pairs, most of them in Si and none a deep one in an oxide, this method's HSE06 missed by 0.09 eV on average and by at most 0.42, so close levels or spins may be in the wrong order, and 14 of the 60 came out metastable or at or beyond a band's edge. Against 18 measured binding energies HSE06 missed by 0.21 eV on average and by at most 0.74, nearly always binding too strongly. Other functionals' values weren't checked against measurements. Levels in wide-gap oxides and nitrides are probably less sure, since they move with the share of exact exchange. The large cell moved about 95% of r²SCAN's levels and bindings by 0.09 eV or less, though it tends to move a layered host's further. Searching 61 defects again, with three times the random moves, found a lower state in HSE06 for 5 of them, by 0.2 to 0.5 eV, and at 7 of 183 stable charges.", "definitions": "The two parts are nearest neighbours of their kinds of site, and an interstitial lies beside its partner or on an atom beside it. A binding energy is the separate parts' energy less the pair's, so it's positive where they attract. At a fixed charge the parts share it in the cheapest way that their counted states allow, which may leave a hole (h⁺) or an electron (e⁻) to the crystal. At a given Fermi level each has its own stable charge, and electrons come and go at that level. A neutral defect is the lowest of its neutral state and its charged ones with their carriers given to the crystal, at the band's edge or self-trapped. Each charge has the lowest sites, shape and spin that were found for it, so a level may join states on unlike sites. Levels are thermodynamic. Stable charges, structures and unlabelled values are HSE06's. A level at or just beyond an edge is of a localised state, and may lie inside the real gap, above all where HSE06's is too narrow. Another functional's values are for the same charges, from its own valence band, and may lie outside its own gap. They're left out where no such state was obtained in it, or its lowest isn't counted. A state isn't counted if a carrier has over 30% of its weight spread on the far half of the atoms, so shallow, hydrogen-like levels are missing, and such a donor or acceptor shows as charged across the gap. Nor is one in which the host breaks down at an extreme charge, by joining its anions with more holes than the parts bring or by further atoms leaving their sites, though most that have a milder charge's shape do count, as do most pairs with v_O at +2. Such states weren't searched in full. A state's energy is its cell's less the perfect cell's, with its electrons exchanged at the valence band's top and no reservoir for its atoms. Its nearest atoms are in Å from its middle. An atom's moment is the spin in its share of the cell, which can be a neighbour's dangling bond's. A small v is a vacancy.", "notes_with_values_in_HSE06_unless_they_name_another_method": ["At charges of +5 and above the search is much less sure in this polar host. In HSE06, like defects in polar HfO₂ and Hf₀.₅Zr₀.₅O₂ differed there by up to 2 eV.", "Some of these results are doubtful; see the notes after them."], "band_gap_eV": {"HSE06": 5.58, "PBE0": 6.35, "r2SCAN": 4.47}, "binding_energies": {"at_fixed_charge": [{"reaction": "Sc_Hf(0) + Sc_Hf(+1) → Sc_Hf–Sc_Hf(+1)", "doubt": "Undecided, since in HSE06 it would move by -0.9 eV with the rearranged states that aren't counted.", "binding_eV": {"HSE06": 1.11, "PBE0": 1.11, "r2SCAN": 0.67, "r2SCAN_in_the_large_cell": 0.71}}, {"reaction": "Sc_Hf(0) + Sc_Hf(0) → Sc_Hf–Sc_Hf(0)", "doubt": "Undecided, since in HSE06 it would move by -0.7 eV with the rearranged states that aren't counted.", "binding_eV": {"HSE06": 1.09, "PBE0": 1.08, "r2SCAN": 0.65, "r2SCAN_in_the_large_cell": 0.65}}, {"reaction": "Sc_Hf(-1) + Sc_Hf(-1) → Sc_Hf–Sc_Hf(-2)", "binding_eV": {"HSE06": -0.15, "PBE0": -0.15, "r2SCAN": -0.13, "r2SCAN_in_the_large_cell": -0.16}}], "by_fermi_level_in_HSE06": [{"fermi_level": "the host's own trapped hole's", "reaction": "Sc_Hf(+1) + Sc_Hf(+1) + e⁻ → Sc_Hf–Sc_Hf(+1)", "doubt": "Undecided, since in HSE06 it would move by -1.8 eV with the rearranged states that aren't counted.", "binding_eV": {"HSE06": 0.96}}, {"fermi_level": "mid-gap", "reaction": "Sc_Hf(-1) + Sc_Hf(-1) → Sc_Hf–Sc_Hf(-2)", "binding_eV": {"HSE06": -0.15}}, {"fermi_level": "the conduction band's bottom", "reaction": "Sc_Hf(-1) + Sc_Hf(-1) → Sc_Hf–Sc_Hf(-2)", "binding_eV": {"HSE06": -0.15}}], "between_neutral_defects_in_HSE06": {"binding_eV": {"HSE06": 1.09}, "with_their_carriers_in_the_crystal": []}}, "stable_charges_in_HSE06": [1, 0, -2], "charge_transition_levels": [{"transition": "(+1/0)", "above_valence_band_eV": {"HSE06": 0.52, "PBE0": 0.9, "r2SCAN": -0.1, "r2SCAN_in_the_large_cell": -0.06}, "below_conduction_band_in_HSE06_eV": 5.06}, {"transition": "(0/-2)", "above_valence_band_eV": {"HSE06": 1.34, "PBE0": 1.72, "r2SCAN": 0.48, "r2SCAN_in_the_large_cell": 0.49}, "below_conduction_band_in_HSE06_eV": 4.25}], "levels_of_metastable_charges_between": [{"transition": "(0/-1)", "above_valence_band_eV": {"HSE06": 1.64, "r2SCAN": 0.61}, "below_conduction_band_in_HSE06_eV": 3.94}, {"transition": "(-1/-2)", "above_valence_band_eV": {"HSE06": 1.03, "r2SCAN": 0.36}, "below_conduction_band_in_HSE06_eV": 4.56}], "parts_alone": {"Sc_Hf": {"stable_charges_in_HSE06": [1, 0, -1], "charge_transition_levels": [{"transition": "(+1/0)", "above_valence_band_eV": {"HSE06": 0.5, "PBE0": 0.88, "r2SCAN": -0.13, "r2SCAN_in_the_large_cell": -0.12}, "below_conduction_band_in_HSE06_eV": 5.09}, {"transition": "(0/-1)", "above_valence_band_eV": {"HSE06": 0.72, "PBE0": 1.1, "r2SCAN": 0.09, "r2SCAN_in_the_large_cell": 0.09}, "below_conduction_band_in_HSE06_eV": 4.87}]}}, "states": [{"method": "HSE06", "charge": 1, "stable_for_fermi_levels_eV": [0.0, 0.52], "net_spin_μB": 1, "structure": "One Sc lies on a 7-fold site of Hf, with 7 O at 2.07 to 2.28 Å. One Sc lies on a 7-fold site of Hf, with 7 O at 2.01 to 2.26 Å. Those two atoms are 4.09 Å apart. Of the host's other atoms, these have drawn together: O–O from 2.72 to 1.45 Å. Of the host's other atoms, these have drawn apart: O–Hf from 2.14 to 3.19 Å. Its largest moments, in μB, are 0.81 on O.", "energy_eV": {"HSE06": 27175.542}, "of_which_Kumagai_Oba_correction_eV": -0.194, "nearest_atoms": ["Sc 1.33 -1.55 -0.10", "Sc -1.33 1.55 0.10", "O -2.74 2.38 1.28", "O -1.32 -0.22 -0.91", "O 2.40 -2.82 -1.34", "O -0.07 -2.37 1.22", "O -0.09 2.78 1.26", "O 2.91 -0.33 -0.80", "O -0.22 2.68 -1.31", "O 2.56 -2.74 1.22", "O 0.10 0.09 -0.86", "O -0.71 0.34 1.85", "O -2.92 2.32 -1.30", "O 1.84 -0.31 1.72", "O -0.28 -2.50 -1.39"], "next_state_found": {"method": "HSE06", "higher_by_eV": {"HSE06": 1.05}, "net_spin_μB": 3, "structure": "One Sc lies on a 7-fold site of Hf, with 7 O at 2.12 to 2.28 Å. One Sc lies on a 7-fold site of Hf, with 7 O at 2.05 to 2.27 Å. Those two atoms are 4.04 Å apart. Its largest moments, in μB, are 0.88 on O, 0.86 on O, 0.81 on O and 0.12 on O."}}, {"method": "HSE06", "charge": 0, "stable_for_fermi_levels_eV": [0.52, 1.34], "net_spin_μB": 0, "structure": "One Sc lies on a 7-fold site of Hf, with 7 O at 2.10 to 2.40 Å. One Sc lies on a 7-fold site of Hf, with 7 O at 2.01 to 2.26 Å. Those two atoms are 4.06 Å apart. Of the host's other atoms, these have drawn together: O–O from 2.72 to 1.45 Å. Of the host's other atoms, these have drawn apart: O–Hf from 2.14 to 3.21 Å.", "energy_eV": {"HSE06": 27176.061}, "of_which_Kumagai_Oba_correction_eV": 0, "nearest_atoms": ["Sc 1.35 -1.52 -0.05", "Sc -1.35 1.52 0.05", "O -2.75 2.36 1.22", "O -1.33 -0.25 -0.96", "O -0.07 2.70 1.19", "O -0.12 -2.42 1.15", "O 2.93 -0.35 -0.86", "O 2.38 -2.82 -1.38", "O -0.24 2.65 -1.38", "O 2.54 -2.81 1.17", "O 1.84 -0.40 1.72", "O -0.81 0.32 1.79", "O 0.09 0.06 -0.91", "O -2.94 2.29 -1.36", "O -0.32 -2.53 -1.46"], "next_state_found": {"method": "HSE06", "higher_by_eV": {"HSE06": 0.02}, "net_spin_μB": 0, "structure": "One Sc lies 0.30 Å from a 7-fold site of Hf, with 7 O at 2.00 to 2.27 Å. One Sc lies on a 7-fold site of Hf, with 6 O at 2.01 to 2.25 Å. Those two atoms are 4.08 Å apart. Of the host's other atoms, these have drawn together: O–O from 2.72 to 1.45 Å."}}, {"method": "HSE06", "charge": -1, "stable_for_fermi_levels_eV": null, "net_spin_μB": 1, "structure": "One Sc lies on a 7-fold site of Hf, with 7 O at 2.11 to 2.31 Å. One Sc lies on a 7-fold site of Hf, with 7 O at 2.06 to 2.29 Å. Those two atoms are 3.97 Å apart. Its largest moments, in μB, are 0.84 on O.", "energy_eV": {"HSE06": 27177.705}, "of_which_Kumagai_Oba_correction_eV": 0.328}, {"method": "HSE06", "charge": -2, "stable_for_fermi_levels_eV": [1.34, 5.58], "net_spin_μB": 0, "structure": "One Sc lies on a 7-fold site of Hf, with 7 O at 2.07 to 2.38 Å. One Sc lies on a 7-fold site of Hf, with 7 O at 2.04 to 2.36 Å. Those two atoms are 3.71 Å apart.", "energy_eV": {"HSE06": 27178.732}, "of_which_Kumagai_Oba_correction_eV": 0.798, "nearest_atoms": ["Sc -1.30 -1.32 0.00", "Sc 1.30 1.32 0.00", "O 0.39 -0.32 -0.80", "O -2.26 0.35 -0.76", "O -0.10 2.35 1.24", "O -0.80 -0.34 1.85", "O 1.84 0.33 1.83", "O -2.73 -2.35 1.25", "O 3.05 0.31 -0.78", "O -0.26 -2.75 -1.29", "O 2.37 2.73 -1.30", "O -0.07 -2.72 1.26", "O 2.56 2.72 1.26", "O -0.33 2.40 -1.32", "O -2.96 -2.39 -1.32"], "next_state_found": {"method": "HSE06", "higher_by_eV": {"HSE06": 0.04}, "net_spin_μB": 0, "structure": "One Sc lies on a 7-fold site of Hf, with 7 O at 2.08 to 2.37 Å. One Sc lies on a 7-fold site of Hf, with 7 O at 2.07 to 2.29 Å. Those two atoms are 3.50 Å apart."}}, {"method": "HSE06", "charge": -3, "stable_for_fermi_levels_eV": null, "net_spin_μB": 1, "structure": "One Sc lies on a 7-fold site of Hf, with 7 O at 2.05 to 2.33 Å. One Sc lies on a 7-fold site of Hf, with 7 O at 2.06 to 2.39 Å. Those two atoms are 3.71 Å apart. Its largest moments, in μB, are 0.45 on Zr.", "energy_eV": {"HSE06": 27184.512}, "of_which_Kumagai_Oba_correction_eV": 1.334}, {"method": "HSE06", "charge": -4, "stable_for_fermi_levels_eV": null, "net_spin_μB": 0, "structure": "One Sc lies on a 7-fold site of Hf, with 7 O at 2.05 to 2.32 Å. One Sc lies on a 7-fold site of Hf, with 7 O at 2.05 to 2.43 Å. Those two atoms are 3.72 Å apart. Of the host's other atoms, these have drawn together: O–Zr from 3.23 to 2.39 Å.", "energy_eV": {"HSE06": 27190.171}, "of_which_Kumagai_Oba_correction_eV": 1.907}, {"method": "HSE06", "charge": -6, "stable_for_fermi_levels_eV": null, "net_spin_μB": 0, "structure": "One Sc lies 0.38 Å from a 7-fold site of Hf, with 6 O at 2.11 to 2.31 Å. One Sc lies 0.35 Å from a 7-fold site of Hf, with 7 O at 2.09 to 2.67 Å. Those two atoms are 3.22 Å apart. Of the host's other atoms, these have drawn together: O–Zr from 3.23 to 2.29 Å and Zr–O from 3.23 to 2.31 Å.", "energy_eV": {"HSE06": 27202.209}, "of_which_Kumagai_Oba_correction_eV": 3.718}], "search": {"charges_tried": [-6, -5, -4, -3, -2, -1, 0, 1, 2], "r2SCAN_relaxations_in_the_small_cell": 421, "r2SCAN_relaxations_in_the_main_cell": 51, "HSE06_relaxations": 38}, "host_crystal": {"lattice": "relaxed in r²SCAN", "primitive_cell_Å": ["0.0000 5.0513 0.0000", "-0.0078 0.0000 5.0786", "5.2656 0.0000 -0.0080"], "atoms_Å": ["Hf 0.1747 1.1744 0.0010", "Zr 5.1052 3.8692 2.5347", "Zr 2.4724 1.1821 2.5387", "Hf 2.8075 3.8769 -0.0031", "O 0.6838 2.1651 1.8207", "O 4.5383 2.8609 4.3656", "O 1.9054 2.1904 4.3696", "O 3.3166 2.8862 1.8166", "O 1.2180 4.8622 3.8199", "O 4.0558 0.1906 1.2611", "O 1.4230 4.8608 1.2651", "O 3.8508 0.1891 3.8159"], "static_permittivity_in_r2SCAN_xx_yy_zz": [20.5, 25.8, 24.5], "supercells": {"small": {"atoms": 96, "nearest_image_Å": 10.5}, "main": {"atoms": 144, "nearest_image_Å": 12.5, "matrix": [[-2, 1, -1], [1, -2, -1], [-1, -2, 1]], "k_point": [0.188, 0.187, -0.25]}, "large": {"atoms": 312, "nearest_image_Å": 16}}}, "notes_on_the_results": {"notes_with_values_in_HSE06_unless_they_name_another_method": ["Sc_Hf–Sc_Hf(+1) has more bonds between the host's anions than at -2, so its further holes may be held by the rearranged host as much as by the defect.", "As the cell gives it, Sc_Hf would also take the charge -5 within 0.5 eV of the conduction band. That isn't counted, as those electrons may be the host's own, and so may those of any level as near to that band.", "Sc_Hf(+1) has a state in which atoms of the host have joined or left their sites to take the further holes, which isn't counted. It would lie under the less positive charges for a Fermi level below 1.05 eV. The state that is given lies 0.88 eV above it.", "Sc_Hf(+2) has a state in which atoms of the host have joined or left their sites to take the further holes, which isn't counted. It would lie under the less positive charges for a Fermi level below 0.81 eV.", "In HSE06 the host traps a hole by itself, 0.34 eV from the band's edge, so a further one that a defect holds no more than 0.05 eV deeper isn't counted."]}, "run_times": ["search of many r²SCAN relaxations, four at a time, in the small cell, 10 runs (96 atoms): 1,243 to 2,472 s each on 16 vCPUs (AMD EPYC).", "r²SCAN relaxation, in the main cell, 52 runs: 50 to 465 s each on 8 vCPUs (AMD EPYC, Intel Xeon).", "HSE06 band edges, in the primitive cell (12 atoms): 27 s on 32 vCPUs (AMD EPYC).", "r²SCAN band edges, in the primitive cell, 2 runs (12 atoms): 9 to 48 s each on 32 vCPUs (AMD EPYC).", "HSE06 relaxation, in the main cell, 39 runs: 7 to 33 s each on one H100.", "r²SCAN relaxation, in the large cell: 78 s on 32 vCPUs (AMD EPYC).", "r²SCAN relaxation, in the large cell, 5 runs: 6 to 20 s each on one H100.", "PBE0 relaxation, in the main cell, 6 runs: 6 to 11 s each on one H100.", "PBE0 band edges, in the primitive cell (12 atoms): 24 s on 32 vCPUs (AMD EPYC)."]}